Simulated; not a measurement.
{"property": "capture of carriers at a defect's level", "host": "monoclinic ZrO₂", "formula": "ZrO2", "space_group": "P2_1/c", "defect": "Fe on a site of Zr", "symbol": "Fe_Zr", "level": "(-1/-2)", "series": ["Capture at the levels of Fe_Zr in monoclinic ZrO₂", "Capture at the (-1/-2) level of Fe_Zr in monoclinic ZrO₂, alone and with a neighbouring defect", "Capture at the (-1/-2) level of defects on a site of Zr in monoclinic ZrO₂", "Capture at the (-1/-2) level of Fe on a cation's site, in several hosts"], "method": "Every value is calculated by DFT, and not measured, in our plane-wave PAW DFT code. Each is under its method's name: the screened hybrid HSE06; DD-r²SCAN, which is r²SCAN with a share of 1/ε∞ = 0.206 of unscreened exact exchange; the middle-range hybrid HISS; or plain r²SCAN, whose gap is too narrow. The cell has 144 sites, on r²SCAN's lattice, with one mean-value k-point and smooth cutoffs centred on 510 eV (HSE06 and HISS) and 540 eV (DD-r²SCAN and r²SCAN). Each charge's start came from a search of many sites, shapes and spins in r²SCAN and HSE06. HSE06 relaxed those starts. To find two states that a downhill path joins, one charge's structure is then given the other charge and relaxed. Each method relaxed both states at those spins, and followed each along the line through the minima, with closed shells kept unpolarised. Lower electronic states were searched for at both minima's structures, and not at the other points. The points take a looser SCF tolerance than the default, which moved a test's energy by under 0.2 meV. Where the carrier leaves its orbital on the defect, the difference of the two curves is extended as a straight line. Levels have Kumagai and Oba's correction (Phys. Rev. B 89, 195205), and count from that method's own band edges. The ions beyond the cell are added, as a second vibration that a point charge displaces, to the relaxation energies, Huang–Rhys factors, light, barriers and cross-sections. Cross-sections follow Alkauskas, Yan and Van de Walle (Phys. Rev. B 90, 075202), on each method's anharmonic curves. All take HSE06's electron–phonon coupling with the bands within 26 meV of the edge, uncorrected for the cell's charge, and a point charge's Sommerfeld factor at HSE06's harmonic mean mass. That analysis is by our own code. There is no spin–orbit coupling, dispersion term, vibrational entropy or narrowing of the gap by vibrations.", "lab_check": {"result": "This kind missed most of the marks that were set before it was compared with measurements. Only its levels passed. The figures are HSE06's, mostly for Si, Ge and GaN, and no gate oxide or silicon nitride was checked.", "levels": "Passed in HSE06 and DD-r²SCAN, and missed in the other two. 55 of 57 were found, and missed by 0.13 eV on average (10% of the gap), and by up to 0.67. DD-r²SCAN's missed by 0.13, HISS's by 0.18 and r²SCAN's by 0.28. Differences within a host missed by 0.14 eV, which is 90% of their mean size, though those over 0.2 eV had the right sign in 93% of pairs. The only three in oxides (Ga₂O₃ and ZnO) were all about 0.4 eV too shallow (34 to 71% of their depth). HSE06's gaps of GaN and AlN are 8% too narrow, and the other hybrids' 5 to 16% too wide. Oxides' gaps may be further off.", "relaxation_energies": "Missed. 20 were too large by 0.17 eV on average (53% of the measured mean), as an offset and not a factor, and the other hybrids' were larger still. In GaN about 0.07 eV of that comes from how the measured ones are defined. Changes within a host were good to 28%, and those over 0.1 eV had the right sign in 96% of pairs. Ten phonon energies were 37% too low, largely as they leave out the ions beyond the cell.", "light": "Missed. All 16 energies were too low, by 0.45 eV on average (17%; DD-r²SCAN's missed by 12% and HISS's by 11%) and by up to 1.3 in ZnO, though changes over 0.2 eV within a host all had the right sign. Ten widths in GaN were within 11% on average, but their order was unreliable.", "cross_sections": "Missed badly. 30 of 44 got a value. The 16 that release under three times their relaxation energy were off by a median factor of 10, and by up to 10⁵. The other 14 were off by a median factor of about 6,000, and by up to 10¹⁰ or more, nearly all too low, as were all 7 at attractive centres.", "barriers": "Missed. The cross-sections' own had a value for only 11, which missed by 0.02 eV on average, or as much as their size. Of the 16 classical barriers on the curves, 8 were under 0.1 eV, and the rest were 0.12 to 2.3 eV. So a high barrier or a small cross-section here doesn't show that the real capture is slow."}, "known_error": "A random sample, of 69 levels of 25 defects, was repeated in HSE06 in a cell about twice as large, at one k-point. In gaps over 2 eV the levels moved by 0.3% of the gap on average, the relaxation energies by 1.5% of their mean and the barriers by 5% of theirs. In narrower gaps those were 1.3%, 7% and 27%, the last mostly in a few cases. Cross-sections typically moved under twofold, but at worst by over 10⁵ (in Ge). By the later, fuller set of those repeats, about one in nine distances between the minima, and one in seven Huang–Rhys factors, moved by 10% or more. Searching 26 crossings in all coordinates changed their barriers by about 20% of their mean, and lowered 5 by over 0.1 eV. In a small cell, VASP's HSE06 repeated 172 sums of the two relaxation energies to 0.3% of their mean in the wider gaps, and to 0.5% in the narrower. In one more it ended in another electronic state, and was 55% higher. A barrier that rests on an extended curve is rough. Searching 47 defects again, with three times the random moves, found a state that was over 0.1 eV lower at 5 of their 154 stable charges (3%), all in oxides.", "definitions": "Q is the mass-weighted distance along the straight line from the higher charge's minimum (x = 0) to the lower's (x = 1). A charge's relaxation energy is its energy at the other's structure above its own minimum. Its phonon energy is from the cell's curvature along Q about that minimum, and its Huang–Rhys factor counts the phonons in its relaxation. A barrier on the curves is the least classical energy at which the two states meet, with the carrier at its band's edge. Tunnelling or a crossing off the line can make a real activation energy far lower, and a repulsive centre's field adds to it. Marcus's is (released − λ)²/4λ, for the mean relaxation energy λ, where the two are within twofold. A capture is inverted if it releases more than the final charge's relaxation energy. Light's energies are vertical ones, between the level and that band's edge. They're given where they lie in the gap and both charges keep the carrier on the defect, and don't show that it glows. A width is at half height, for a Gaussian. It takes one vibration along the line for all those in the cell, and so is narrower than they would give wherever soft and stiff ones both take part. A cross-section is for direct capture by many phonons alone, into one final structure, and is the coefficient over √(3kT/m), with the density-of-states mass. It leaves out capture through excited or hydrogen-like states, other vibrations, Auger capture and light, so a real one can be far larger. The carrier is taken to be in its band, though many oxides trap holes by themselves. A host's atom between the sites, with an empty site beside it, has sometimes just swung aside by about 1 Å, with its bonds whole. A small v is a vacancy.", "notes_with_values_in_HSE06_unless_they_name_another_method": ["In this host HSE06 traps a hole with no defect, about 0.18 eV from its band's edge. So a defect binds one only by as much as its level is deeper than that.", "Some of these results are doubtful; see the notes after them."], "band_gap_eV": {"HSE06": 5.29, "DD-r²SCAN": 6.01, "HISS": 6.14, "r²SCAN": 4.15}, "level_above_valence_band_eV": {"HSE06": 3.44, "DD-r²SCAN": 3.96, "HISS": 3.71, "r²SCAN": 3.05}, "distance_between_the_minima_u½Å": {"HSE06": 1.51, "DD-r²SCAN": 1.55, "HISS": 1.59, "r²SCAN": 1.36}, "longest_move_of_an_atom_Å": {"HSE06": 0.16, "DD-r²SCAN": 0.17, "HISS": 0.17, "r²SCAN": 0.15}, "part_of_each_relaxation_energy_from_ions_beyond_the_cell_eV": 0.27, "states": [{"charge": -1, "net_spin_μB": 5, "structure_in_HSE06": "One Fe lies on a 7-fold site of Zr, with 7 O at 1.96 to 2.54 Å.", "relaxation_energy_eV": {"HSE06": 0.94, "DD-r²SCAN": 0.97, "HISS": 1.05, "r²SCAN": 0.8}, "phonon_energy_meV": {"HSE06": 51, "DD-r²SCAN": 52, "HISS": 53, "r²SCAN": 50}, "Huang_Rhys_factor": {"HSE06": 16.0, "DD-r²SCAN": 17.0, "HISS": 18.0, "r²SCAN": 14.0}}, {"charge": -2, "net_spin_μB": 4, "structure_in_HSE06": "One Fe lies on a 7-fold site of Zr, with 7 O at 2.09 to 2.47 Å.", "relaxation_energy_eV": {"HSE06": 0.93, "DD-r²SCAN": 0.98, "HISS": 1.04, "r²SCAN": 0.76}, "phonon_energy_meV": {"HSE06": 49, "DD-r²SCAN": 49, "HISS": 50, "r²SCAN": 48}, "Huang_Rhys_factor": {"HSE06": 17.0, "DD-r²SCAN": 18.0, "HISS": 19.0, "r²SCAN": 13.0}}], "electron_capture": {"reaction": "Fe_Zr(-1) + e⁻ → Fe_Zr(-2)", "centre": "repulsive", "energy_released_eV": {"HSE06": 1.85, "DD-r²SCAN": 2.05, "HISS": 2.42, "r²SCAN": 1.1}, "barrier_rests_on_an_extended_curve_in": "HSE06, DD-r²SCAN, HISS and r²SCAN", "barrier_on_the_curves_eV": {"r²SCAN": 0.04}, "Marcus's_barrier_eV": {"HSE06": 0.22, "DD-r²SCAN": 0.3, "HISS": 0.46, "r²SCAN": 0.03}, "emitted_light_eV": {"HSE06": 0.92, "DD-r²SCAN": 1.07, "HISS": 1.39, "r²SCAN": 0.34}, "its_width_at_0_K_eV": {"DD-r²SCAN": 0.57}, "absorbed_light_that_frees_the_carrier_eV": {"HSE06": 2.79, "DD-r²SCAN": 3.02, "HISS": 3.47, "r²SCAN": 1.9}, "direct_multiphonon_cross_section_at_300_K_cm²": {"HSE06": 2.5e-20, "DD-r²SCAN": 5.3e-21, "HISS": 3e-22, "r²SCAN": 9.3e-19}, "its_range_among_the_hybrids_in_decades": 1.9, "in_HSE06": {"coupling_eV_per_u½Å": 0.0047, "coupling_taken_at": "Fe_Zr(-2)", "Sommerfeld_factor_at_300_K": 0.012, "coefficient_at_300_K_cm³_per_s": 1.7e-13, "cross_section_cm²": {"150 K": 3.9e-21, "450 K": 8.7e-20}, "its_activation_energy_near_300_K_eV": 0.08}}, "hole_capture": {"reaction": "Fe_Zr(-2) + h⁺ → Fe_Zr(-1)", "centre": "attractive", "energy_released_eV": {"HSE06": 3.44, "DD-r²SCAN": 3.96, "HISS": 3.71, "r²SCAN": 3.05}, "barrier_on_the_curves_eV": {"DD-r²SCAN": "over 2.5"}, "Marcus's_barrier_eV": {"HSE06": 1.68, "DD-r²SCAN": 2.29, "HISS": 1.71, "r²SCAN": 1.65}, "emitted_light_eV": {"HSE06": 2.5, "DD-r²SCAN": 2.99, "HISS": 2.66, "r²SCAN": 2.25}, "its_width_at_0_K_eV": {"HSE06": 0.55, "DD-r²SCAN": 0.56, "HISS": 0.58, "r²SCAN": 0.52}, "absorbed_light_that_frees_the_carrier_eV": {"HSE06": 4.37, "DD-r²SCAN": 4.94, "HISS": 4.75, "r²SCAN": 3.82}, "doubts_on_the_cross_section": "In HSE06 the capture releases over three times its relaxation energy, where one vibration gives far too little, and other routes usually take over. An attractive centre often captures much faster through its hydrogen-like states.", "direct_multiphonon_cross_section_at_300_K_cm²": {"HSE06": "under 1e-24", "DD-r²SCAN": "under 1e-24", "HISS": "under 1e-24", "r²SCAN": "under 1e-24"}, "in_HSE06": {"coupling_eV_per_u½Å": 0.002, "coupling_taken_at": "Fe_Zr(-2)", "Sommerfeld_factor_at_300_K": 26.0}}, "agreement_between_methods": {"the_level_lies": {"in the gap's upper half": "HSE06, DD-r²SCAN, HISS and r²SCAN"}, "the_lower_barrier_on_the_curves_is": {"the electron's": "HSE06, DD-r²SCAN, HISS and r²SCAN"}, "the_electron's_capture_is": {"inverted": "HSE06, DD-r²SCAN, HISS and r²SCAN"}, "the_hole's_capture_is": {"inverted": "HSE06, DD-r²SCAN, HISS and r²SCAN"}, "range_of_λ_among_the_hybrids_as_percent_of_its_mean": 11}, "atoms_in_HSE06": {"orbital_that_takes_the_carrier": "By Löwdin's projections at x = 0.5 and one k-point, which can make like atoms differ, it has 90% on Fe1 (mostly d), and 0% on the half of the atoms that is furthest from the defect.", "bonds_and_near_distances_that_change_most_Å_from_-1_to_-2": ["O2–Fe1 1.968 → 2.106", "O1–Fe1 1.956 → 2.091", "O4–Fe1 2.173 → 2.298", "O3–Fe1 2.052 → 2.150", "O5–Zr2 2.303 → 2.210", "Zr1–O2 2.070 → 1.988"], "columns": "atom | place at x = 0, in Å from the defect's middle | move to x = 1, in Å | moments at x = 0 and 1, in μB | Bader charges likewise", "nearest_atoms": ["Fe1 | 0.00 0.00 0.00 | 0.07 0.02 0.02 | 4.24 3.67 | 1.97 1.51", "O1 | -1.59 1.11 -0.24 | -0.07 0.03 -0.01 | 0.14 0.04 | -1.30 -1.31", "O2 | -1.03 -1.47 0.81 | -0.05 -0.08 0.04 | 0.14 0.04 | -1.31 -1.32", "O3 | -0.66 -0.68 -1.82 | 0.02 -0.01 -0.06 | 0.12 0.05 | -1.31 -1.33", "O4 | 1.65 -1.10 -0.88 | 0.12 -0.07 -0.09 | 0.08 0.03 | -1.38 -1.39", "O5 | 0.79 1.41 1.45 | 0.03 0.09 0.07 | 0.07 0.03 | -1.37 -1.38", "O6 | 1.24 1.59 -1.18 | 0.04 0.03 -0.01 | 0.04 0.03 | -1.36 -1.37", "O7 | 1.34 -1.16 1.82 | 0.00 0.02 -0.02 | 0.03 0.02 | -1.36 -1.38", "Zr1 | -2.74 -2.60 0.50 | 0.01 0.00 0.02 | 0.01 0.01 | 2.73 2.71", "Zr2 | -0.31 3.02 2.69 | 0.01 0.00 0.00 | 0.00 0.00 | 2.73 2.73"]}, "curves_in_HSE06": {"columns": "x | Q in u½Å | the cell's energy in eV above its own minimum, of Fe_Zr(-1) | of Fe_Zr(-2). Brackets mark a point that the curve leaves out, as one charge's electrons are changing their state there or before it, and a dash one that wasn't obtained.", "points": ["-1.75 | -2.65 | 2.619 | –", "-1.32 | -1.99 | 1.417 | (3.434)", "-0.89 | -1.34 | 0.616 | (2.448)", "-0.45 | -0.68 | 0.150 | (1.410)", "0.00 | 0.00 | 0.000 | (0.660)", "0.25 | 0.38 | 0.045 | 0.376", "0.50 | 0.76 | 0.175 | 0.166", "0.75 | 1.14 | 0.386 | 0.041", "1.00 | 1.51 | 0.673 | 0.000", "1.46 | 2.21 | 1.391 | 0.136", "1.97 | 2.98 | 2.452 | 0.595", "2.49 | 3.78 | 3.826 | 1.396", "3.05 | 4.62 | 5.574 | 2.598"]}, "host_crystal": {"primitive_cell_Å": ["5.1534 0.0000 -0.0098", "0.0000 5.2249 0.0000", "-0.8617 0.0000 5.2606"], "supercell_matrix": [[-1, -2, -1], [1, -2, 1], [-2, 1, 1]], "nearest_image_Å": 12.5, "means_over_directions_in_r²SCAN": {"optical_permittivity": 4.86, "static_permittivity": 20.1, "mean_longitudinal_optical_phonon_meV": 87}, "masses_of_one_band_and_valley_in_HSE06": {"electron": {"density_of_states": 3.1, "harmonic_mean": 1.4}, "hole": {"density_of_states": 3.3, "harmonic_mean": 2.6}}}, "notes_on_the_results": {"notes_with_values_in_HSE06_unless_they_name_another_method": ["In HSE06 and HISS the carrier changes its orbital on the defect between the minima. The curves keep to one orbital, so barriers beyond that change are less sure."]}, "run_times": ["HSE06 relaxation and search for lower electronic states in our DFT code, 3 runs (144 atoms): 28 to 83 s each on one H100.", "HSE06 in our DFT code: both charges' relaxations, the points of both curves, and the searches for lower electronic states (144 atoms): 290 s on one H100.", "HSE06 relaxation of the perfect supercell, and band edges in the primitive cell, in our DFT code (144 atoms): 16 s on one H200.", "HSE06 electron–phonon couplings with the band edges in our DFT code (144 atoms): 184 s on one H100.", "DD-r²SCAN in our DFT code: both charges' relaxations, the points of both curves, and the searches for lower electronic states (144 atoms): 379 s on one H100.", "DD-r²SCAN relaxation of the perfect supercell, and band edges in the primitive cell, in our DFT code (144 atoms): 24 s on one H200.", "HISS in our DFT code: both charges' relaxations, the points of both curves, and the searches for lower electronic states (144 atoms): 350 s on one H100.", "HISS relaxation of the perfect supercell, and band edges in the primitive cell, in our DFT code (144 atoms): 33 s on one H200.", "r²SCAN in our DFT code: both charges' relaxations, the points of both curves, and the searches for lower electronic states (144 atoms): 1,644 s on 32 vCPUs (AMD EPYC 9755).", "r²SCAN relaxation of the perfect supercell, and band edges in the primitive cell, in our DFT code (144 atoms): 12 s on 32 vCPUs (AMD EPYC)."]}